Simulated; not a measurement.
{"formula": "Ti2CrIr2CuAl2", "space_group": "P-4m2", "property": "Mössbauer parameters", "of": {"nucleus": "193Ir"}, "method": {"name": "r²SCAN", "program": "dft", "known_error": "These runs use the DFT code's usual PAW data, as the ground state did."}, "notes": ["The hyperfine field rests on the calculated magnetic order, leaves out its orbital and dipolar parts, which can be as large, and isn't given as a value. It has hardly been tested at this nucleus, and may be several times off.", "Spin–orbit coupling is left out, which can move the gradients at and beside Ir. In our tests it moved some heavy elements' by next to nothing, and Bi's in Bi₂Se₃ by over half.", "The gradients are those of the magnetic state, whose order, uneven filling of the orbitals or slight distortion can give a site a gradient or an asymmetry that the structure's symmetry forbids.", "A range runs over a site's atoms, which the magnetic state makes differ.", "The remaining notes are on the crystal's structure and ground state.", "r²SCAN can give a metal moments that are too large, or that the real one lacks, and can choose the wrong order."], "caution": "Some of these results are doubtful; see the notes after them.", "values": {"sites": {"Ir1": {"isomer_shift_mm_per_s": {"from": 0.93, "to": 0.96}, "quadrupole_splitting_mm_per_s": {"from": -0.07, "to": 0.14}, "Vzz_1e21_V_per_m2": {"from": -0.41, "to": 0.87}, "asymmetry": {"from": 0.38, "to": 0.54}, "contact_hyperfine_field_T": null}, "Ir2": {"isomer_shift_mm_per_s": 1.23, "quadrupole_splitting_mm_per_s": 0.14, "Vzz_1e21_V_per_m2": 0.91, "asymmetry": 0.29, "Vzz_axis": "at 31° to its shortest bond (to Al)", "contact_hyperfine_field_T": null}}, "mean_isomer_shift_mm_per_s": 1.09}, "structure": {"cell": {"a": 4.288, "c": 6.089}, "sites": [["Ti", "2g", 0, 0.5, 0.252], ["Cr", "1a", 0, 0, 0], ["Ir", "1b", 0.5, 0.5, 0], ["Ir", "1d", 0, 0, 0.5], ["Cu", "1c", 0.5, 0.5, 0.5], ["Al", "2g", 0, 0.5, 0.7422]], "relaxed_in": "r²SCAN", "starting_structure": "a calculated one from the Open Quantum Materials Database"}, "ground_state": {"method": "r²SCAN", "program": "dft", "energy_above_hull_meV_per_atom": 0, "magnetic_order": "antiferromagnetic"}, "notes_on_the_results": {"notes": ["The parameters are for atoms at rest. Velocities are for the γ ray of 73 keV. The splitting has the sign of eQVzz, for the ground level's tabulated quadrupole moment Q of +751 mb (Stone, IAEA, INDC(NDS)-0833, 2021). A site's number counts its element's sites in the structure's order.", "At Ir1, a coarser mesh of k-points changes the quadrupole splitting by 0.01 mm/s.", "At Ir1 the calculation gives a contact hyperfine field of size 0.0 to 39.6 T.", "At Ir2 the calculation gives a contact hyperfine field of size 2.0 T.", "By Löwdin's projections in the DFT code, Ir1's d orbitals hold 8.05 electrons, and dxy + dx²−y² − (dxz + dyz)/2 − dz² is +0.04, with z along the axis of Vzz; Ir2's d orbitals hold 8.08 electrons, and dxy + dx²−y² − (dxz + dyz)/2 − dz² is +0.06, with z along the axis of Vzz. These counts move charge from anions to cations, so they compare only between sites with like neighbours, and to about 0.03 electron. A positive imbalance makes Vzz more positive, but uneven p orbitals, which aren't counted, often outweigh it.", "The isomer shift is against Ir metal, from the density at the nucleus by a straight line that is fitted to the measured shifts of 7 sites. So few sites make the known error itself unsure, and five of them are complex ions, which we calculated in salts of our own choice.", "The remaining notes are on the crystal's structure and ground state.", "In its magnetic order, a distortion shifts atoms by up to 0.02 Å, which is averaged out in the structure that is given."]}, "run_times": {"this_property": ["r²SCAN single point with electric field gradients (32 atoms, 216 k-points, spin-polarised): 6.3 min on 16 vCPUs (Intel Xeon).", "r²SCAN single point with electric field gradients on a coarser k-mesh as a check (32 atoms, 120 k-points, spin-polarised): 2.7 min on 16 vCPUs (Intel Xeon).", "r²SCAN single point (32 atoms, 192 k-points, spin-polarised): 2.4 min on 16 vCPUs (AMD EPYC).", "Together these used 3.0 vCPU-hours."]}}